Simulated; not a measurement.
{"property": "the formation energy and dipole of a step, from a vicinal face", "crystal": "bcc W", "terrace": "(211)", "step": "the step along [01-1] (that of faces tilted towards (111))", "vicinal_face": "(322)", "PBEsol_sizes_ang": {"terraces' width": 9.11, "step's period": 4.46, "step's height": 1.29}, "series": ["The step along [01-1] (that of faces tilted towards (111)) on W(211), by the terraces' width", "The step along [01-1] (that of faces tilted towards (111)) between (211) terraces, on the (322) faces of bcc crystals, by the crystal"], "method": "Plane-wave PAW DFT in VASP 6.6.1, in r²SCAN+rVV10, PBEsol, RPBE and LDA, with the dataset W_sv (made for PBE), a cutoff of 400 eV and 0.3 eV of first-order Methfessel–Paxton smearing, from which the energies are extrapolated to none. In rVV10, b is 11.95. PBEsol relaxed the atoms, keeping their symmetry, until no force passed 0.004 eV/Å, with rough real-space projectors and 21 k-points in the whole zone. Each method's energy is a single point on that structure, stretched to the method's own bulk lattice, on 96 k-points in PBEsol and as dense a mesh in the others. Each slab's energy includes a small correction for the truncation of its Ewald sum. The runs have no spin. There is no spin–orbit, zero-point or thermal term. No reconstruction was tried, though some real faces and edges have one.", "definitions": "A vicinal face is a regular staircase of terraces and steps, each one layer high. The step's energy is the face's energy less that of its terraces, for each period or length of step, so it includes the steps' interaction at this spacing. The terraces' part is read from a straight line through the energies of relaxed flat slabs of 6 to 20 layers, whose single points have 910 k-points, at as many W atoms for the area projected on the terrace. That fit, and the mean that gives the terrace's work function, weight the thicker slabs more. No rotation maps this terrace onto itself, so of two steps that descend opposite ways along its mirror line, only the sum of the energies is free of convention. Each one's own depends on our counting the terraces' area by perpendicular projection. The dipole is the fall in the work function from the flat terrace's, times the face's area for each period of step and the vacuum's permittivity, and is positive with its positive end outward. Each slab was cut from the bulk crystal with a centre of inversion, so that its two faces are alike, and no atom is held. Lengths are in Å, and atoms are listed from the outermost in. Neighbours are those within 3.28 Å as cut. An atom's move and the mean change in its distances to them are from the slab as cut. Its d centre is the mean energy of its filled d states, relative to the Fermi level.", "known_errors": "This method missed our check against 13 measured step energies, some of which are free energies at high temperature. r²SCAN+rVV10's median error was 17% (PBEsol 11%, LDA 14%, RPBE 41%), within our mark of 20%, but only 61% of clearly different pairs came in the right order, where we asked for 80%. Its eight values on Cu, Ag, Pt and Pb were all within 20%, and two on TiN(100) within 31%. On Nb(110) it was five times the measured value, whose surface probably held oxygen. Its dipoles were 28% under the measured one on Cu(111), and 76% under on Pt(111). In PBEsol tests, steps' energies on Cu(111), Cu(100), Ru(0001), Mo(110) and Ir(111) stayed within ±1.5% in slabs 16 to 24 Å thick. Al's were up to 17% higher at 18 Å than at 24 Å with a denser k-mesh and wider smearing, and their dipoles were up to 3.5 times as large, or of the other sign. From 24 to 36 Å, four of Al's then stayed within ±3%, though their dipoles still moved by 10 to 28%. One on Ir(110) varied by ±9% from 18 to 30 Å, one on Pb(100) by ±10% from 18 to 24 Å, and one on Pb(111) by ±13% from 18 to 36 Å. On wide terraces of Cu and Ag, a k-mesh 1.7 times as dense each way moved them by 1 to 3%. Relaxing in each method moved those on Cu, Ru, Mo and TiN(100) by at most 0.5%. None of 13 steps found a lower structure when shaken in a cell twice as long.", "step_energy_meV_per_period": {"r²SCAN+rVV10": 459, "PBEsol": 431, "RPBE": 392, "LDA": 435}, "step_energy_meV_per_ang": {"r²SCAN+rVV10": 102.4, "PBEsol": 96.6, "RPBE": 86.7, "LDA": 97.9}, "agreement": "The methods agree on its sign, and their range is 16% of their mean.", "changes_in_PBEsol's_energy_per_period_in_numerical_checks": {"a slab about 13 Å thick in place of 18": "+73 meV (17%)", "a k-mesh about 1.25 times as coarse each way": "+0 meV (0%)", "the two flat slabs of the nearest thicknesses in place of the line through all": "-9 meV (2%)"}, "trial_with_spin": "In r²SCAN+rVV10, on the relaxation's k-mesh and begun with 1 μB on each transition-metal atom, the thinner slab kept up to 0.12 μB on an atom, and changed in energy by -7 meV for each period of step, with its terrace and all that lies beneath.", "vicinal_face's_surface_energy_J_per_m2": {"r²SCAN+rVV10": 4.23, "PBEsol": 3.94, "RPBE": 3.407, "LDA": 3.997}, "vicinal_face's_work_function_eV": {"r²SCAN+rVV10": 4.29, "PBEsol": 4.26, "RPBE": 4.04, "LDA": 4.45}, "step_dipole_debye_per_period": {"r²SCAN+rVV10": 0.176, "PBEsol": 0.171, "RPBE": 0.166, "LDA": 0.167}, "change_in_PBEsol's_dipole_on_the_thinner_slab": "-0.031 debye (18%)", "in_PBEsol": {"missing_neighbours_per_period_beyond_the_terraces'": 1.33, "estimate_from_the_terrace's_energy_and_square_roots_of_neighbour_counts_meV_per_period": 545, "fall_in_the_step's_energy_by_relaxation_meV_per_period": 182, "slab": {"face": "(322)", "atoms": {"W": 47}, "thickness_in_the_terrace's_layers": 14.1, "cell_ang": [[4.464, 0.0, 0.0], [2.232, 9.203, 0.0], [0.0, 0.0, 29.6]], "upper_face's_atoms_that_lack_neighbours": ["W at 4.46 6.97 23.33; 7 neighbours; moved by +0.00 -0.07 -0.27; bonds -4.5%; d centre -2.15 eV", "W at 4.46 4.29 23.03; 8 neighbours; moved by +0.00 -0.04 -0.19; bonds -3.0%; d centre -2.28 eV", "W at 4.46 1.60 22.68; 8 neighbours; moved by +0.00 -0.03 -0.16; bonds -3.0%; d centre -2.26 eV", "W at 2.23 8.08 22.38; 10 neighbours; moved by +0.00 -0.04 -0.07; bonds -1.6%; d centre -2.59 eV", "W at 2.23 5.39 22.08; 12 neighbours; moved by +0.00 -0.02 +0.00; bonds -1.3%; d centre -2.79 eV", "W at 2.23 2.70 21.72; 12 neighbours; moved by +0.00 +0.00 +0.03; bonds -1.0%; d centre -2.71 eV", "W at 2.23 0.04 21.42; 13 neighbours; moved by +0.00 +0.04 +0.12; bonds -0.6%; d centre -2.83 eV"]}}, "terrace's_surface_energy_J_per_m2": {"r²SCAN+rVV10": 4.093, "PBEsol": 3.81, "RPBE": 3.29, "LDA": 3.864}, "terrace's_work_function_eV": {"r²SCAN+rVV10": 4.45, "PBEsol": 4.42, "RPBE": 4.19, "LDA": 4.61}, "bulk_lattices_ang": {"r²SCAN+rVV10": {"a": 3.168}, "PBEsol": {"a": 3.156}, "RPBE": {"a": 3.198}, "LDA": {"a": 3.142}}, "doubts": ["Some of these results are doubtful; see the notes after them."], "notes_on_the_results": {"doubts": ["A numerical check moves PBEsol's 431 meV by 73 meV, so the values may be off by about as much.", "In r²SCAN+rVV10, spin lowers the thinner slab by 7 meV for each period of step, so that method's values, which are without spin, aren't of its lowest state. The other methods weren't tried with spin."]}, "run_times": ["r²SCAN+rVV10 fit of a bulk lattice, in VASP (1 atoms): 93 s on 16 vCPUs (AMD EPYC).", "PBEsol fit of a bulk lattice, in VASP (1 atoms): 35 s on 16 vCPUs (AMD EPYC).", "RPBE fit of a bulk lattice, in VASP (1 atoms): 32 s on 16 vCPUs (AMD EPYC).", "LDA fit of a bulk lattice, in VASP (1 atoms): 31 s on 16 vCPUs (AMD EPYC).", "PBEsol relaxation of a slab, in VASP, 2 runs (34 to 47 atoms): 543 to 1,038 s each on 32 vCPUs (AMD EPYC, Intel Xeon).", "r²SCAN+rVV10 single point of a slab, in VASP, 3 runs (34 to 47 atoms): 363 to 3,187 s each on 32 vCPUs (AMD EPYC).", "PBEsol relaxation of a slab, in VASP, 15 runs (6 to 20 atoms): 244 to 3,998 s each on 16 vCPUs (AMD EPYC, Intel Xeon).", "r²SCAN+rVV10 single point of a slab, in VASP, 15 runs (6 to 20 atoms): 599 to 5,582 s each on 16 vCPUs (AMD EPYC).", "PBEsol single point of a slab, in VASP, 3 runs (34 to 47 atoms): 887 to 1,650 s each on 32 vCPUs (AMD EPYC).", "PBEsol single point of a slab, in VASP, 15 runs (6 to 20 atoms): 238 to 2,689 s each on 16 vCPUs (AMD EPYC).", "RPBE single point of a slab, in VASP (47 atoms): 1,766 s on 32 vCPUs (AMD EPYC).", "RPBE single point of a slab, in VASP, 15 runs (6 to 20 atoms): 147 to 3,346 s each on 16 vCPUs (AMD EPYC, Intel Xeon).", "LDA single point of a slab, in VASP (47 atoms): 1,827 s on 32 vCPUs (AMD EPYC).", "LDA single point of a slab, in VASP, 19 runs (6 to 20 atoms): 195 to 3,162 s each on 16 vCPUs (AMD EPYC, Intel Xeon)."]}